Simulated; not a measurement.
{"formula": "PtS", "space_group": "P4_2/mmc", "property": "point defect", "of": {"defect": "Cl on S's site"}, "method": {"name": "DD-RSH-CAM supercell at one k-point, with the atoms held where r²SCAN left them after a search in PBEsol, and corrected for its size", "program": "VASP 6.6.1, with our DFT code for the band gap and the permittivities, and pydefect 0.10.1 for the correction", "known_error": "Seventeen donors' levels were 0.19 eV from measured ones on average, but the six deeper than 0.1 eV were 0.4 off and the worst 1.7."}, "notes": ["Charges from +1 to −1 were calculated, in a supercell of 48 atoms whose images lie 9.9 Å apart. There, at one k-point, VASP relaxed seven defect structures with PBEsol, and then, with r²SCAN, the best at each charge that the defect held. A relaxation stops, often at its first step in the second functional, once it is predicted to gain under 4 meV more in the first or 8 meV in the second, and that gain is counted. One that runs out of steps may have up to 50 meV left. The size correction (after Kumagai and Oba) uses a static permittivity of 12.3 to 16.5 by axis.", "Only the nearest neighbours are listed, so longer bonds may be left out."], "caution": "Some of these results are doubtful; see the notes after them.", "values": {"host_band_gap_eV": 1.67, "stable_charges": [1, 0], "transition_levels": [{"charges": "+1/0", "above_valence_band_eV": null, "below_conduction_band_eV": null}]}, "structure": {"cell": {"a": 3.495, "c": 6.112}, "sites": [["Pt", "2c", 0, 0.5, 0], ["S", "2e", 0, 0, 0.25]], "relaxed_in": "r²SCAN", "starting_structure": "a measured one from the Crystallography Open Database"}, "ground_state": {"method": "r²SCAN", "program": "our DFT code", "energy_above_hull_meV_per_atom": 0, "magnetic_order": "none"}, "notes_on_the_results": {"notes": ["VASP then ran DD-RSH-CAM on two of the defect's structures and on the perfect cell, with the atoms held. Those are the states that were stable in r²SCAN or might become so, and the hybrid hasn't tested any other charge. The valence-band top is the perfect cell's highest level, moved by r²SCAN's step from its k-point to the true top, and the gap of 1.7 eV is DD-RSH-CAM's by our DFT code. These values leave out spin–orbit coupling, which narrows the ground state's gap by 0.09 eV. DD-RSH-CAM's share of exact exchange falls from 100% at short range to 8% at long range, which is the inverse of the crystal's electronic permittivity, and is half way between at 0.3 Å. Where a band edge is made of d levels whose shell isn't full, DD-RSH-CAM's gap can be far too wide: by 1 to 3 eV in the monoxides from MnO to NiO (Liu et al., 2020, J. Phys.: Condens. Matter 32, 015502). In our tests it is 0.7 eV too wide in TiO₂, whose shell is empty, and in LiCoO₂, whose cobalt has no moment, it is 6.5 eV where HSE06 gives 4.2.", "A carrier that is widely spread in r²SCAN isn't shown to be localised in the hybrid. In so small a cell its exchange with itself and the size correction then make its level too deep, so that isn't settled.", "As the Fermi level rises through the gap, the defect's charge goes from +1 to 0. (+1/0) isn't settled, and came out 1.51 eV above the valence-band top and 0.16 eV below the conduction-band bottom. No negative state was found to be stable in the gap.", "Counting from the valence-band top, the study from r²SCAN's energies, in HSE06's gap of 1.7 eV, has (+1/0) shallow, about 0.024 eV from its own band's edge by a hydrogen-like model.", "At a charge of +1, it has 4 Pt at 2.39 Å, where S had 4 Pt at 2.32 Å. At a charge of 0, with one unpaired electron and 49% of the atoms' spin on four Pt, it has 4 Pt at 2.40 Å, where S had 4 Pt at 2.32 Å.", "The remaining notes are on the crystal's structure and ground state.", "Learned potentials relaxed some other structures of this formula and put them higher, and DFT didn't calculate them, so one may still be lower.", "At its size, the gap in r²SCAN is typically 20 to 40% too narrow, by our tests, and can be under half the real one."]}, "run_times": {"this_property": ["Our DFT code, r²SCAN DFPT permittivity and Born charges with their ground state (4 atoms, 486 k-points, 800-point k-mesh for the field's response in a reduced basis): 3.7 min on 4 vCPUs (Intel Xeon).", "Our DFT code, RPA@r²SCAN dielectric matrix at one q-point with its ground state (4 atoms, 8 k-points, 670 empty bands, 150 eV screening cutoff): 4 s on 4 vCPUs (AMD EPYC).", "Our DFT code, DD-RSH-CAM single point (4 atoms, 216 k-points): 9 s on 16 vCPUs (AMD EPYC).", "Our DFT code, DD-RSH-CAM's screened stand-in single point with band energies (4 atoms, 216 k-points, bands at 2 k-points): 18 s on 16 vCPUs (AMD EPYC).", "Our DFT code, r²SCAN single point (4 atoms, 128 k-points): 1 s on 4 vCPUs (AMD EPYC).", "Our DFT code, HSE06 single point with band energies (4 atoms, 216 k-points, bands at 2 k-points): 30 s on 16 vCPUs (AMD EPYC).", "Our DFT code, r²SCAN single point with band energies (4 atoms, 405 k-points, bands at 4 k-points): 3 s on 4 vCPUs (AMD EPYC).", "Our DFT code, r²SCAN DFPT Γ-point phonons, permittivity and Born charges with their ground state (4 atoms, 486 k-points, 800-point k-mesh for the field's response in a reduced basis): 63 s on 16 vCPUs (AMD EPYC).", "pydefect, finite-size charge corrections, 7 runs: 2 to 3 s each on 4 vCPUs (Intel Xeon), summing to 15 s.", "Its runs, timed or not, include those on the perfect crystal, and the semilocal search for the defect's structures."]}}